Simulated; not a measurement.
{"formula": "PrFeSb3", "space_group": "Pbcm", "property": "electric field gradients and quadrupole couplings", "method": {"name": "r²SCAN", "program": "our DFT code", "known_error": "In our tests on 74 crystals, none a known magnet or with a U, 83 quadrupole couplings lay typically 10% from the measured ones, but small ones can be far off, and in four salts with nearly degenerate d orbitals Fe's Mössbauer splittings were mostly 1.6 to 3 times too large."}, "notes": ["The gradients are for atoms at rest. Vzz is the tensor's principal value of largest size. A coupling is the size of eQVzz/h, for the isotope's tabulated quadrupole moment Q (Stone, IAEA, INDC(NDS)-0833, 2021). A site's number counts its element's sites in the structure's order.", "Spin–orbit coupling is left out, which can move the gradients at and beside Sb. In our tests it moved some heavy elements' by next to nothing, and Bi's in Bi₂Se₃ by over half.", "The gradients are those of the magnetic state, whose order, uneven filling of the orbitals or slight distortion can give a site a gradient or an asymmetry that the structure's symmetry forbids. Where it makes a site's atoms differ, the largest is given. An NQR line leaves out the hyperfine field of that order, which would split it.", "In our tests on five metals of lanthanides with 4f in the core, each relaxed in both codes, our DFT code's and VASP's gradients at atoms other than the lanthanide and Pt differed by up to a quarter, and small ones and their asymmetries by more.", "Any hyperfine field from the 4f moments of Pr is left out.", "The remaining notes are on the crystal's structure and ground state.", "Pr is calculated as trivalent, with its 4f electrons held in the core, so their moment and levels are left out. Its PAW file is pslibrary's, regenerated with an added f projector that was set by agreement with VASP.", "r²SCAN puts the magnetic metals Cr, Fe and Co too low in energy beside many of their compounds, so one that has been made can seem unstable, most of all where that element is among its competing phases.", "r²SCAN can give a metal moments that are too large, or that the real one lacks, and can choose the wrong order."], "caution": "Some of these results are doubtful; see the notes after them.", "structure": {"cell": {"a": 13.081, "b": 6.294, "c": 12.233}, "sites": [["Pr", "4c", 0.1982, 0.25, 0], ["Pr", "4d", 0.1907, 0.7198, 0.25], ["Fe", "8e", 0.4033, 0.5479, 0.6453], ["Sb", "4c", 0.47, 0.25, 0], ["Sb", "4c", 0.72, 0.25, 0], ["Sb", "4d", 0.2795, 0.2226, 0.25], ["Sb", "4d", 0.4354, 0.5893, 0.25], ["Sb", "8e", 0.0026, 0.5138, 0.6229]], "relaxed_in": "r²SCAN", "starting_structure": "a measured one from the Crystallography Open Database"}, "values": {"sites": {"Pr1": {"Vzz_1e21_V_per_m2": null}, "Pr2": {"Vzz_1e21_V_per_m2": null}, "Fe": {"Vzz_1e21_V_per_m2": -3.77, "asymmetry": 0.37}, "Sb1": {"Vzz_1e21_V_per_m2": 5.38, "asymmetry": 0.07, "Vzz_axis": "at 55° to its shortest bond (to Fe)", "isotope": "121Sb", "quadrupole_coupling_size_MHz": 70.6, "highest_NQR_line_MHz": 21.2}, "Sb2": {"Vzz_1e21_V_per_m2": 16.8, "asymmetry": 0.47, "Vzz_axis": "along a", "isotope": "121Sb", "quadrupole_coupling_size_MHz": 221, "highest_NQR_line_MHz": 63.7}, "Sb3": {"Vzz_1e21_V_per_m2": 21.9, "asymmetry": 0.37, "Vzz_axis": "at 87° to its shortest bond (to Fe)", "isotope": "121Sb", "quadrupole_coupling_size_MHz": 288, "highest_NQR_line_MHz": 84.1}, "Sb4": {"Vzz_1e21_V_per_m2": -17.4, "asymmetry": 0.51, "Vzz_axis": "at 36° to its shortest bond (to Fe)", "isotope": "121Sb", "quadrupole_coupling_size_MHz": 229, "highest_NQR_line_MHz": 65.7}, "Sb5": {"Vzz_1e21_V_per_m2": -36.6, "asymmetry": 0.06, "Vzz_axis": "along a", "isotope": "121Sb", "quadrupole_coupling_size_MHz": 481, "highest_NQR_line_MHz": 144}}}, "ground_state": {"method": "r²SCAN", "program": "our DFT code", "energy_above_hull_meV_per_atom": 53, "magnetic_order_without_4f_moments": "antiferromagnetic"}, "notes_on_the_results": {"notes": ["In 10²¹ V/m², Vzz comes out as −2.76 (asymmetry 0.42) at Pr1 and +5.58 (asymmetry 1.00) at Pr2. That isn't given as a value, since the 4f electrons are frozen as a round shell, which leaves out their own gradient.", "By Löwdin's projections, Sb3's p orbital along the axis of Vzz holds 1.11 electrons, and the two across it 1.32 each on average; Sb4's p orbital along the axis of Vzz holds 1.26 electrons, and the two across it 1.09 each on average; Sb5's p orbital along the axis of Vzz holds 1.38 electrons, and the two across it 1.01 each on average. These counts move charge from anions to cations, so they compare only between sites with like neighbours, and to about 0.03 electron. In our tests such counts followed large changes of a gradient, but not always those of about 10%.", "At Fe, a coarser mesh of k-points may change the gradient by up to a quarter, or by 0.04 × 10²¹ V/m² where it is small.", "Where the asymmetry is near 1, Vzz's sign and axis say little.", "The remaining notes are on the crystal's structure and ground state.", "Its volume ends 5% larger than in the measured structure from which it began, which is beyond the usual error."]}, "run_times": {"this_property": ["Our DFT code, r²SCAN single point with electric field gradients (80 atoms, 48 k-points, spin-polarised): 8.8 min on 32 vCPUs (Intel Xeon).", "Our DFT code, r²SCAN single point with electric field gradients (80 atoms, 30 k-points, spin-polarised): 35 min on 16 vCPUs (Intel Xeon).", "Our DFT code, r²SCAN single point (80 atoms, 48 k-points, spin-polarised): 12 min on 32 vCPUs (Intel Xeon).", "Together these used 20 vCPU-hours."]}}